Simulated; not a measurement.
{"material": "amorphous Hf₅₇Al₄₃ oxynitride with 22% N", "nominal_atomic_percent": {"Al": 16.49, "Hf": 21.85, "N": 13.56, "O": 48.09}, "how_its_cells_were_made": "The learned potential PET-MAD-S 1.6 cooled 6 melts of about 100 atoms (starting temperature 4000 to 4500 K) at 88 to 99 K/ps, with its pressure corrected to DFT's, to 45% of their starting temperature, and then to 300 K in a few ps. VASP, in r²SCAN+rVV10 without spin, then relaxed each glass's atoms and volume at 0 K. Springs kept the hot anions from pairing. So fast a quench leaves more disorder than a real glass has, and the composition may really crystallise or unmix.", "cell": "Number 3 of 6. One cell's values scatter about the glass's.", "atoms_in_the_cell": {"Al": 16, "Hf": 23, "N": 14, "O": 49}, "structure": {"method": "A learned potential's quench, last relaxed in r²SCAN+rVV10 by our DFT code.", "cubic_cell_side_angstrom": 10.636, "positions_angstrom": {"Al": [[3.55, 2.52, 6.67], [2.47, 7.94, 6.41], [4.1, 9.7, 7.4], [1.18, 5.16, 6.08], [9.59, 4.41, 4.19], [7.23, 5.93, 9.65], [10.37, 9.69, 3.52], [4.7, 6.41, 8.0], [10.48, 6.85, 2.56], [5.62, 10.05, 2.39], [10.37, 6.84, 8.43], [2.03, 8.65, 9.25], [8.1, 4.06, 1.14], [7.93, 9.37, 4.83], [8.1, 6.58, 4.75], [9.69, 2.61, 9.2]], "Hf": [[1.1, 2.13, 3.88], [3.76, 1.0, 10.26], [5.6, 6.34, 1.91], [2.69, 5.55, 3.55], [5.51, 8.82, 10.19], [8.7, 4.63, 7.43], [3.59, 0.21, 4.55], [0.46, 3.93, 1.23], [7.2, 0.79, 0.02], [2.71, 6.21, 0.36], [5.19, 3.46, 8.99], [1.86, 3.61, 8.72], [5.33, 7.83, 4.91], [7.62, 8.69, 7.83], [2.21, 9.36, 2.13], [6.92, 1.77, 3.28], [4.29, 3.22, 2.38], [9.13, 1.51, 6.04], [10.44, 10.15, 7.95], [6.35, 1.13, 7.22], [5.84, 4.43, 5.29], [8.33, 8.74, 1.4], [0.26, 0.69, 0.48]], "N": [[1.26, 5.8, 1.99], [7.55, 9.28, 10.12], [3.91, 5.17, 1.77], [1.53, 0.09, 3.68], [6.14, 1.63, 9.16], [7.46, 7.9, 5.89], [6.93, 5.39, 0.7], [8.23, 10.54, 7.16], [5.25, 10.57, 0.55], [5.32, 3.16, 6.83], [8.09, 4.76, 5.48], [3.34, 2.26, 8.56], [4.98, 1.24, 3.2], [3.76, 9.01, 5.69]], "O": [[4.59, 7.17, 0.26], [6.85, 4.62, 8.51], [10.51, 3.73, 8.06], [10.06, 10.0, 1.73], [0.74, 9.9, 9.68], [4.02, 4.24, 4.35], [6.19, 7.16, 8.78], [9.67, 6.23, 4.02], [1.25, 6.99, 9.23], [2.34, 4.08, 6.82], [2.11, 6.53, 5.47], [8.74, 8.55, 3.47], [0.79, 8.26, 3.17], [9.36, 4.3, 2.39], [9.37, 3.78, 10.54], [6.23, 3.68, 3.29], [9.36, 10.5, 4.74], [9.77, 2.58, 4.45], [0.15, 2.04, 1.98], [0.82, 4.36, 4.55], [9.22, 0.99, 9.84], [8.81, 6.15, 8.91], [3.95, 9.51, 2.91], [4.08, 7.03, 3.55], [6.27, 8.36, 1.73], [2.28, 0.4, 0.89], [1.42, 9.03, 7.34], [8.42, 2.59, 7.7], [3.51, 7.72, 7.94], [2.7, 1.96, 5.18], [1.71, 4.58, 10.41], [6.56, 6.38, 3.82], [7.43, 2.43, 1.3], [9.44, 7.2, 1.2], [0.77, 2.29, 9.94], [2.24, 3.23, 2.58], [6.22, 9.61, 4.24], [4.38, 0.7, 6.56], [5.16, 6.17, 6.28], [10.45, 5.9, 6.92], [9.61, 8.35, 7.98], [3.94, 5.17, 9.02], [4.42, 2.78, 0.4], [2.34, 8.28, 0.44], [5.78, 9.68, 7.95], [0.23, 1.15, 6.94], [3.47, 9.89, 9.1], [7.38, 0.06, 2.13], [7.18, 1.69, 5.28]]}}, "density": {"method": "The volume that VASP's r²SCAN+rVV10 gave after the learned potential's quench.", "known_error": "It was 4% from the measured density (root mean square) in 45 oxide glasses and dense films.", "g_per_cm3": 7.61}, "thermal_conductivity": {"method": "Calculated by the harmonic theory of Allen and Feldman, in r²SCAN+rVV10 without spin, by our plane-wave PAW DFT code. That relaxed the cell's atoms again at its volume, to 0.003 eV/Å, and found its force constants by perturbation theory, at 500 eV and Γ. They were interpolated to 4×4×4 wavevectors, with the long-ranged forces of the Born charges. A mode's diffusivity sums its couplings to the others by the heat flux, and we gave that sum's delta function a Gaussian's standard deviation of 1.3 meV, which is four spacings of the lower half of the modes. The modes have Bose–Einstein statistics, and the structure is frozen at every temperature. Anharmonicity, the long free paths of sound waves, any electrons' heat and a film's interfaces are left out.", "known_error": "It usually reads low, and it failed its check on films. For about 55 bulk oxide glasses at room temperature, it gave a median 0.8 of the measured value, and 0.65 to 1.1 for eight in ten. About a quarter of those were measured as diffusivities, which we multiplied by our own heat capacities. For 19 oxide and nitride films the median was 0.8 too, but that range was 0.5 to 1.6, and it predicted the changes between one laboratory's films no better than assuming none. In–Zn and In–Ga–Zn oxides read 0.45 to 0.75, and no oxide of Hf or Zr could be checked. Other temperatures are nearly unchecked, and the cold values can be much lower still, as Si₃N₄'s was at 100 K.", "at_300_k_w_per_m_k": 0.819, "along_x_y_and_z_at_300_k_w_per_m_k": [0.858, 0.854, 0.746], "by_temperature_w_per_m_k": {"100 K": 0.364, "150 K": 0.521, "200 K": 0.648, "250 K": 0.746, "300 K": 0.819, "400 K": 0.915, "500 K": 0.97, "600 K": 1.0}}, "dielectric_response": {"method": "Perturbation theory in r²SCAN+rVV10 by our DFT code, on a shifted 2×2×2 mesh, with the ions' part from the harmonic modes at Γ. One soft mode can dominate that part in a cell.", "known_error": "These weren't themselves checked against measurements. In 356 oxide cells both constants were a median 2% above those of a method in VASP, whose static constant erred by about 25% against measured oxides. That one was 1.6 to 1.8 times too high for five of nine films with much La or Zr, and only 0.4 to 0.6 of the four highest measured constants, those of Nb₂O₅, SrTa₂O₆, LaLuO₃ and a bismuth borate.", "electronic_dielectric_constant": 4.41, "static_dielectric_constant": 18.3, "mean_born_charges_e": {"Al": 2.99, "Hf": 4.73, "N": -2.89, "O": -2.37}}, "run_times": ["r²SCAN+rVV10 relaxation, perturbation theory with a field and Allen–Feldman sums in our DFT code (102 atoms): 777 s on 16 vCPUs (AMD EPYC)."]}